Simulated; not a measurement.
{"formula": "KSbPo2", "space_group": "C2/c", "property": "Bader charges", "method": {"name": "r²SCAN+rVV10, with Bader's analysis of the density", "program": "our DFT code", "known_error": "In our tests on over 100 crystals, our DFT code's and VASP's mean charges of an element differed by 0.01 e in the median, and by about 0.3 e at most, in perchlorates, where our DFT code's match a calculation with all the electrons."}, "notes": ["A Bader charge is not an oxidation state: in a salt it's usually smaller, and in an alloy it also counts how the atoms share the space.", "Our own script averages the atoms' charges, and gives any maximum of the density on a bond between two like atoms of a non-metal or metalloid to those atoms.", "The values leave out spin–orbit coupling.", "The remaining notes are on the crystal's structure and ground state.", "Nearly all the compounds of Po from which the hull is built are copies of like elements' compounds, so a missing competing phase is likelier than usual.", "The ground state's two gaps alone don't show whether spin–orbit coupling has inverted the bands.", "Without spin–orbit coupling, the gap in r²SCAN+rVV10 of a compound of Pb, Bi or Po can be far wider than the real one, as it is in PbTe and Bi₂Te₃.", "With spin–orbit coupling a gap in r²SCAN+rVV10 is usually too narrow, unless the bands are inverted, so it needn't be nearer the real one than the gap without."], "structure": {"cell": {"a": 9.066, "b": 10.508, "c": 7.928, "beta": 120.45}, "sites": [["K", "4e", 0, 0.1643, 0.25], ["Sb", "4e", 0, 0.579, 0.25], ["Po", "8f", 0.239, 0.4113, 0.2167]], "relaxed_in": "r²SCAN+rVV10", "starting_structure": "a guess, made by putting other elements into another crystal's structure, with its cell estimated from like compounds, by learned potentials and a fit to DFT's volumes"}, "values": {"mean_charges_e": {"K": 0.77, "Sb": 0.35, "Po": -0.56}, "mean_basin_volumes_Å3": {"K": 22.9, "Sb": 34.4, "Po": 52.7}}, "ground_state": {"method": "r²SCAN+rVV10", "program": "our DFT code", "energy_above_hull_meV_per_atom": 48, "magnetic_order": "none"}, "notes_on_the_results": {"notes": ["The remaining notes are on the crystal's structure and ground state.", "Another structure of this formula, one built by analogy with a form of NaSbTe₂, in space group R-3m, lies 21 meV per atom below the crystal."]}, "run_times": {"this_property": ["Our DFT code, r²SCAN+rVV10 single point with Bader charges (8 atoms, 120 k-points): 62 s on 4 vCPUs (Intel Xeon)."]}}